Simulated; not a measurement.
{"material": "amorphous SiO₂/largely crystalline HfO₂ with an oxide layer of 50% Ga and 50% Li", "family": "dipole layers between amorphous silica and largely crystalline hafnia", "design": {"dopant": "Li", "codopant": "Ga", "share": 50}, "added_cations_1e14_per_cm2": {"Ga": 3.63, "Li": 3.63}, "method": "Learned potentials made this structure. NEP89 quenched the two films, and PET-MAD relaxed them, and then, with every mass set to 25 u, melted the middle of the stack at 5000 K, held it at 3200 K for 4.5 ps, cooled it to 1400 K in 9 ps and then to 100 K, and relaxed it. r²SCAN at 500 eV (PAW, Γ point, dipole correction) then relaxed it for up to 12 steps, towards 0.12 eV/Å. Atoms tagged 0 stayed where the potentials put them, and those tagged 2 moved as one body. The undoped stacks' and crystalline oxides' values were calculated beforehand in the DFT code, with the same PAW files. A threshold shift is the vacuum step of a blank, which is the same stack with a layer of HfO₂, less this stack's.", "check_against_measurements": "This method missed its check: for six elements, differences between mean shifts were 0.32 V off, where 0.25 was allowed and predicting no change gives 0.44. That supports a large change's direction, and not its size. The other quantities are unchecked. No measured shift was compared for Ga. No measured shift was compared for Li.", "limits": "There is no silicon channel, gate metal or fixed charge, and the layer was put at the interface by hand. The potentials have no explicit long-range electrostatics. PET-MAD's energies favour large dipoles more than r²SCAN's do, so it probably exaggerates differences between layers. The slab's free faces can set its gap. The melt's height is fixed by an assumed volume for each oxide, which the added thickness mostly repeats.", "note": "This is one small glass. Its step scatters from glass to glass by 0.6 to 1.2 V, depending on the layer, so only the mean of many is a prediction. A state's shares are as the DFT code divides it among the atoms, and another division would give other shares.", "zero_of_the_shifts": "The blank only adds HfO₂ to HfO₂, which should shift nothing, yet its vacuum step lies 0.26 ± 0.05 V from that of the stack with no layer, for an unknown cause. So the zero of these shifts is unsure by about that much, and those from the blank were mostly more negative than the measured ones.", "threshold_shift_of_all_cells_V": {"mean": -0.603, "standard_error": 0.082, "cells": 127, "mean_from_the_stack_with_no_layer": -0.336}, "r2SCAN": {"vacuum_step_hafnia_less_silica_eV": -0.841, "slab_gap_eV": 4.388, "highest_filled_state_shares": {"O": 0.95, "Si": 0.0, "Hf": 0.05, "Li": 0.0, "Ga": 0.0}, "lowest_empty_state_shares": {"O": 0.57, "Si": 0.06, "Hf": 0.17, "Li": 0.02, "Ga": 0.17}, "threshold_shift_V": -0.684, "largest_force_left_eV_per_angstrom": 0.091, "dopants": {"Ga": {"effective_coordination_number": 3.83, "oxygen_bond_angstrom": 1.852, "share_of_its_oxygens_on_Si": 0.44, "share_of_its_oxygens_on_Hf": 0.69}, "Li": {"effective_coordination_number": 3.42, "oxygen_bond_angstrom": 1.976, "share_of_its_oxygens_on_Si": 0.6, "share_of_its_oxygens_on_Hf": 0.67}}, "Si_O_Si_bridges": 42, "oxygens_on_one_Si": 13, "O_O_bonds": 0}, "structure_from_the_learned_potentials": {"cell_angstrom": [10.5, 10.5, 28.0], "elements": "O Si Si O O O Si O O O O Si O Si Si O Si Si O O O Si Si O O O O O O O O O Si O O O Si Si O O O Si O O O O Si O Si O Si O O O O Si O O Si Si O O Si Si O O Si O Si O O O Hf O O Hf O O Hf O O O Hf Hf Hf O O Hf O O Hf O O Hf O O O Hf O O O O O O Hf Hf O O O O O O O O O O O Hf Hf O O O O O O Hf Hf O O Hf O O Hf Hf Hf O O O O Hf O Hf Hf Hf O Li O Ga Li Li Ga Li O O O Ga Ga O O O", "tags": "1101111001111010111110111011011110010100000000110000011001111100100100001221221122211221221112221111111221112112122212211121221222112222211112211111111111111111", "positions_angstrom": [[1.424, 2.642, 9.833], [2.396, 8.529, 9.228], [0.545, 3.571, 8.857], [9.775, 1.785, 12.474], [10.029, 4.288, 10.07], [8.191, 5.26, 12.027], [4.2, 0.141, 14.465], [4.433, 6.752, 5.27], [5.133, 9.379, 5.766], [1.981, 8.665, 10.761], [4.846, 5.455, 9.494], [6.465, 8.443, 13.787], [6.204, 6.936, 13.169], [8.955, 9.348, 6.907], [6.866, 10.167, 11.322], [5.259, 4.156, 5.326], [1.367, 3.732, 13.79], [7.005, 5.496, 13.177], [0.753, 8.608, 12.991], [4.604, 1.536, 10.132], [2.612, 10.299, 14.263], [8.358, 6.497, 8.161], [0.888, 9.441, 11.606], [4.407, 0.832, 15.902], [5.15, 9.359, 14.114], [4.256, 7.725, 7.708], [8.741, 6.455, 9.728], [10.069, 9.39, 10.681], [6.817, 6.023, 8.084], [9.971, 0.242, 14.644], [0.664, 2.529, 14.728], [6.851, 1.184, 11.855], [4.756, 0.072, 9.414], [9.848, 2.943, 7.883], [9.446, 10.3, 8.121], [0.429, 5.086, 14.131], [4.066, 5.213, 5.704], [0.468, 1.937, 11.289], [5.896, 3.523, 7.737], [5.955, 1.586, 5.811], [10.474, 4.151, 5.594], [6.244, 3.152, 6.191], [1.408, 8.662, 7.944], [2.59, 8.597, 5.703], [10.284, 9.016, 5.981], [8.441, 7.936, 7.481], [8.605, 4.999, 10.472], [9.883, 1.423, 10.117], [6.064, 0.06, 6.425], [7.864, 3.404, 6.004], [1.165, 8.214, 6.411], [2.559, 4.74, 5.257], [1.379, 4.453, 7.76], [7.8, 10.139, 10.02], [1.354, 0.536, 11.676], [1.242, 4.994, 6.208], [0.971, 6.608, 6.24], [2.648, 6.885, 9.326], [9.766, 1.75, 14.068], [9.334, 10.476, 9.72], [5.469, 9.686, 10.605], [7.243, 4.211, 9.895], [9.262, 3.897, 6.668], [3.867, 6.323, 8.497], [3.375, 9.813, 9.063], [5.434, 0.229, 7.924], [4.122, 8.143, 6.11], [3.216, 7.374, 15.193], [6.134, 4.733, 8.798], [9.126, 5.378, 7.31], [7.634, 10.082, 6.268], [3.843, 5.244, 7.303], [3.905, 2.151, 17.346], [5.554, 7.671, 20.927], [5.553, 10.394, 20.733], [0.292, 2.474, 17.333], [9.054, 7.671, 20.925], [7.306, 5.185, 22.688], [0.54, 7.496, 17.426], [7.28, 6.331, 18.982], [9.056, 10.394, 20.734], [0.303, 2.744, 22.738], [9.054, 3.892, 22.315], [9.148, 5.168, 18.548], [5.301, 2.388, 11.934], [3.803, 5.185, 22.688], [9.052, 2.42, 20.925], [3.868, 7.222, 17.083], [3.803, 7.993, 22.74], [7.304, 2.743, 22.743], [8.991, 10.432, 18.657], [0.328, 1.15, 19.067], [0.318, 3.792, 18.858], [9.055, 9.141, 22.317], [0.305, 7.993, 22.74], [0.305, 10.436, 22.69], [7.58, 3.86, 18.708], [2.173, 4.77, 18.653], [3.936, 3.719, 18.817], [5.584, 5.947, 16.943], [7.795, 9.046, 18.081], [9.144, 6.712, 17.131], [0.083, 9.134, 18.516], [0.303, 5.186, 22.688], [2.055, 3.891, 22.314], [7.102, 7.517, 17.057], [3.83, 6.249, 19.005], [3.893, 3.675, 11.375], [7.304, 10.434, 22.69], [5.756, 2.953, 17.244], [2.903, 4.043, 14.129], [9.056, 5.145, 20.73], [3.591, 0.912, 18.867], [2.055, 10.394, 20.733], [5.555, 5.145, 20.732], [5.555, 2.42, 20.928], [7.24, 1.003, 19.119], [5.555, 3.892, 22.315], [7.304, 6.556, 21.214], [0.553, 8.326, 15.543], [7.286, 9.203, 12.578], [0.344, 6.326, 19.13], [2.055, 2.419, 20.925], [4.378, 1.296, 13.279], [3.804, 2.744, 22.741], [3.804, 1.305, 21.216], [5.68, 4.804, 18.6], [7.305, 7.993, 22.742], [2.053, 5.145, 20.732], [2.054, 9.141, 22.316], [8.938, 1.442, 17.223], [2.45, 8.554, 17.785], [0.303, 6.555, 21.214], [5.555, 9.141, 22.317], [0.303, 1.305, 21.215], [2.054, 7.671, 20.924], [3.804, 10.435, 22.691], [5.348, 8.494, 17.41], [2.187, 3.207, 17.127], [1.887, 10.246, 18.624], [9.631, 4.118, 16.74], [7.303, 1.305, 21.216], [3.804, 6.556, 21.214], [1.728, 7.06, 13.998], [7.392, 8.303, 15.118], [2.492, 1.28, 12.94], [1.43, 0.634, 16.82], [1.112, 10.105, 15.288], [3.255, 2.85, 9.908], [5.924, 9.759, 18.859], [3.847, 4.877, 12.717], [9.275, 8.933, 14.408], [1.951, 6.028, 17.1], [7.796, 5.467, 14.583], [8.602, 2.721, 14.583], [9.2, 4.431, 14.988], [7.37, 2.285, 17.793], [2.853, 6.366, 12.608], [1.322, 3.067, 12.292], [5.792, 4.382, 12.944]]}, "structure_after_r2SCAN": {"cell_angstrom": [10.5, 10.5, 28.0], "elements": "O Si Si O O O Si O O O O Si O Si Si O Si Si O O O Si Si O O O O O O O O O Si O O O Si Si O O O Si O O O O Si O Si O Si O O O O Si O O Si Si O O Si Si O O Si O Si O O O Hf O O Hf O O Hf O O O Hf Hf Hf O O Hf O O Hf O O Hf O O O Hf O O O O O O Hf Hf O O O O O O O O O O O Hf Hf O O O O O O Hf Hf O O Hf O O Hf Hf Hf O O O O Hf O Hf Hf Hf O Li O Ga Li Li Ga Li O O O Ga Ga O O O", "tags": "1101111001111010111110111011011110010100000000110000011001111100100100001221221122211221221112221111111221112112122212211121221222112222211112211111111111111111", "positions_angstrom": [[1.414, 2.619, 9.812], [2.404, 8.538, 9.212], [0.545, 3.571, 8.857], [9.715, 1.968, 12.379], [10.033, 4.271, 10.074], [8.191, 5.255, 12.017], [4.196, 0.152, 14.316], [4.433, 6.752, 5.27], [5.133, 9.379, 5.766], [1.994, 8.706, 10.74], [4.853, 5.469, 9.494], [6.448, 8.444, 13.666], [6.157, 6.937, 13.067], [8.955, 9.348, 6.907], [6.852, 10.154, 11.26], [5.259, 4.156, 5.326], [1.34, 3.726, 13.732], [6.963, 5.507, 13.119], [0.724, 8.579, 12.922], [4.629, 1.546, 10.083], [2.609, 10.34, 14.076], [8.358, 6.497, 8.161], [0.86, 9.44, 11.564], [4.407, 0.8, 15.766], [5.143, 9.374, 13.954], [4.256, 7.725, 7.708], [8.746, 6.441, 9.725], [10.039, 9.366, 10.647], [6.817, 6.023, 8.084], [9.933, 0.251, 14.427], [0.577, 2.553, 14.669], [6.86, 1.162, 11.811], [4.746, 0.075, 9.395], [9.848, 2.943, 7.883], [9.446, 10.3, 8.121], [0.378, 5.073, 14.011], [4.066, 5.213, 5.704], [0.446, 1.955, 11.239], [5.896, 3.523, 7.737], [5.955, 1.586, 5.811], [10.474, 4.151, 5.594], [6.244, 3.152, 6.191], [1.408, 8.662, 7.944], [2.59, 8.597, 5.703], [10.284, 9.016, 5.981], [8.441, 7.936, 7.481], [8.607, 4.986, 10.466], [9.863, 1.411, 10.085], [6.064, 0.06, 6.425], [7.864, 3.404, 6.004], [1.165, 8.214, 6.411], [2.559, 4.74, 5.257], [1.379, 4.453, 7.76], [7.771, 10.138, 9.952], [1.274, 0.54, 11.665], [1.242, 4.994, 6.208], [0.971, 6.608, 6.24], [2.647, 6.891, 9.323], [9.689, 1.786, 13.961], [9.313, 10.47, 9.704], [5.444, 9.673, 10.575], [7.239, 4.201, 9.895], [9.262, 3.897, 6.668], [3.867, 6.323, 8.497], [3.362, 9.836, 9.03], [5.434, 0.229, 7.924], [4.122, 8.143, 6.11], [3.195, 7.434, 15.007], [6.134, 4.733, 8.798], [9.126, 5.378, 7.31], [7.634, 10.082, 6.268], [3.843, 5.244, 7.303], [3.89, 2.164, 17.16], [5.538, 7.654, 20.705], [5.536, 10.378, 20.512], [0.283, 2.462, 17.127], [9.037, 7.654, 20.704], [7.289, 5.168, 22.466], [0.52, 7.508, 17.258], [7.253, 6.319, 18.77], [9.04, 10.377, 20.512], [0.287, 2.727, 22.516], [9.037, 3.875, 22.093], [9.141, 5.149, 18.346], [5.359, 2.428, 11.861], [3.786, 5.168, 22.467], [9.035, 2.403, 20.704], [3.858, 7.234, 16.894], [3.786, 7.976, 22.518], [7.287, 2.726, 22.522], [8.98, 10.431, 18.444], [0.314, 1.148, 18.851], [0.307, 3.781, 18.663], [9.039, 9.124, 22.095], [0.288, 7.976, 22.518], [0.288, 10.419, 22.469], [7.565, 3.851, 18.477], [2.144, 4.771, 18.428], [3.918, 3.722, 18.609], [5.557, 5.942, 16.736], [7.795, 9.032, 17.895], [9.137, 6.699, 16.945], [0.075, 9.136, 18.341], [0.286, 5.169, 22.467], [2.038, 3.874, 22.093], [7.087, 7.492, 16.897], [3.798, 6.242, 18.785], [3.886, 3.648, 11.308], [7.287, 10.417, 22.469], [5.736, 2.958, 17.037], [2.867, 4.057, 14.095], [9.039, 5.128, 20.509], [3.576, 0.919, 18.664], [2.038, 10.377, 20.512], [5.538, 5.128, 20.51], [5.538, 2.403, 20.706], [7.229, 1.009, 18.891], [5.538, 3.875, 22.093], [7.287, 6.539, 20.993], [0.499, 8.354, 15.401], [7.31, 9.17, 12.474], [0.348, 6.304, 18.919], [2.038, 2.402, 20.704], [4.407, 1.34, 13.176], [3.787, 2.727, 22.519], [3.787, 1.288, 20.995], [5.664, 4.785, 18.383], [7.288, 7.976, 22.52], [2.036, 5.128, 20.51], [2.038, 9.124, 22.094], [8.932, 1.43, 16.995], [2.441, 8.544, 17.617], [0.286, 6.538, 20.992], [5.538, 9.124, 22.095], [0.286, 1.288, 20.994], [2.037, 7.654, 20.702], [3.787, 10.418, 22.47], [5.34, 8.494, 17.214], [2.168, 3.204, 16.931], [1.876, 10.246, 18.413], [9.615, 4.111, 16.571], [7.286, 1.288, 20.995], [3.787, 6.539, 20.992], [1.681, 7.02, 13.898], [7.389, 8.308, 14.977], [2.538, 1.331, 12.777], [1.409, 0.614, 16.606], [1.089, 10.104, 15.063], [3.257, 2.808, 9.855], [5.928, 9.809, 18.605], [3.796, 4.848, 12.642], [9.221, 8.937, 14.312], [1.918, 6.031, 16.861], [7.729, 5.49, 14.537], [8.505, 2.73, 14.483], [9.147, 4.44, 14.848], [7.363, 2.28, 17.546], [2.771, 6.307, 12.493], [1.364, 3.036, 12.251], [5.772, 4.387, 12.871]]}, "run_times": ["melt and quench of 2 cells with the learned potential PET-MAD, 64 runs (160 atoms): 3,092 to 6,317 s each on 4 vCPUs (AMD EPYC, Intel Xeon).", "r²SCAN relaxation, 128 runs (160 atoms): 94 to 675 s each on 16 vCPUs (AMD EPYC, Intel Xeon).", "HSE06 single point, 4 runs (160 atoms): 408 to 799 s each on 16 vCPUs (AMD EPYC, Intel Xeon)."]}